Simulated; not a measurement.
{"fragment": "Rh(CH3)(PF3)2", "formula": "RhP2CH3F6", "face": "Rh(100)", "about": "Part of a network of reactions for the thermal atomic layer deposition of Rh on itself. The slab was cut from the crystal at rev-vdW-DF2's lattice (a = 3.811 Å), and is 7.6 Å thick, with its lowest 60% of atoms held. In rev-vdW-DF2 its surface energy is 14% above that of the lowest face that was tried, (111). In rev-vdW-DF2's tests of this slab with Cl, CO and an adatom, a finer k-mesh than the energies' moved an energy of adsorption by up to 0.01 eV (0.6%), a wider cell (where the site was the same) by 0.007 eV (0.4%), and more held layers by 0.02 eV (1.1%), where the percentages are of those energies' mean size.", "method": "Plane-wave PAW DFT. rev-vdW-DF2 made the structures and vibrations, from starts that learned potentials proposed, and r²SCAN+rVV10, optB88-vdW and RPBE are single points on those structures. optB88-vdW is close kin to rev-vdW-DF2, so their agreement shows little, and RPBE has no dispersion, so it binds large fragments too weakly. A star marks what is adsorbed. Each fragment is alone in its cell on a clean face, where a film that grows is crowded and rough. Energies are electronic, with no zero-point energy unless they say so. The slab is Rh125, with its lowest 75 atoms held, in a cell of 1.82 nm² by 25 Å, with a dipole correction. Its k-mesh is 2×2 shifted for structures and 3×3 shifted for energies, which are extrapolated from a Gaussian smearing of 0.2 eV. Each energy had a search for lower electronic states. rev-vdW-DF2's also tested for a magnet, and the other methods have spin only where it found one. Free molecules and solids were relaxed in rev-vdW-DF2 too, in cells and meshes of their own, and each method has one cutoff for them and the slab. Atoms count as bonded within 1.22 times the sum of their covalent radii plus 0.1 Å, and hollows of different stacking aren't told apart. Wavenumbers are with the slab held still, so by the reduced mass the stretch of a bond to one of its atoms is too low, by up to about half where that atom is much the lighter.", "search": "The learned potential PET-MAD relaxed 112 starts, which were made by docking it at random sites. It then tried 96 changes to the lowest. Another learned potential relaxed 144 more starts. DFT relaxed 5 of the proposed structures.", "known_errors": ["Against 9 binding energies of H, O and small molecules on Ru, Rh and Ir, derived from measurements, the mean absolute error was 0.33 eV (29% of the mean size) in rev-vdW-DF2, 0.49 (43%) in r²SCAN+rVV10, 0.33 (29%) in optB88-vdW and 0.29 (25%) in RPBE. In rev-vdW-DF2, all of them were too strong. RPBE's error is mostly that of NH₃ and two alkanes, which it binds too weakly or not at all. In rev-vdW-DF2, 7 differences between them of over 0.2 eV (0.61 on average) were 25% off, and 100% had the right sign. So rev-vdW-DF2 missed our pass mark (0.2 eV and 25%, with differences under 50% off and 85% right in sign). Trends between faces are barely tested. No measured case had a halogen, a precursor or a large ligand, or was on Mo or a compound.", "In all 26 whole reactions that were checked against tabulated enthalpies (of metal halides, carbonyls and RuO₄), all four methods put the way from the gaseous precursor to the film too far uphill, by a mean 1.6 to 1.9 eV a molecule (47% to 57% of the mean size). Their spread doesn't show this error, and how it's shared among the steps is unknown.", "A random 75 early fragments were searched again, about three times as hard and from another seed. In rev-vdW-DF2 that found a state over 0.1 eV lower (3% of a mean formation energy) in 6 of them, by at most 0.8 eV. The larger ones among them had had about 50 to 65 starts on PET-MAD, where later ones have 112."], "first_starts_that_became_something_else_on_PET-MAD": {"Rh(CH3)(PF2)(PF3)* + F*": 30, "Rh(CH3)(PF2)2F* + F*": 6, "Rh(CH3)(PF2)F(PF3)*": 5, "Rh(CH3)(PF3)* + PF2* + F*": 4, "others": 14}, "formation_energy_eV": {"reaction": "Rh(solid) + CH4(g) + 6 HF(g) + 2 PH3(g) → Rh(CH3)(PF3)2* + 6.5 H2(g)", "rev-vdW-DF2": -5.11, "r²SCAN+rVV10": -6.08, "optB88-vdW": -5.42, "RPBE": -2.6, "range": "3.48 eV, 72% of their mean size (0.97 eV without RPBE)", "signs": "agree"}, "in_rev-vdW-DF2": {"bonded": "Rh to 4 Rh; C to 1 Rh; P to 2 Rh", "bonds_to_the_slab_Å": {"Rh1–Rh(s)": [2.54, 2.6, 2.64, 2.72], "C2–Rh(s)": [2.1], "P7–Rh(s)": [2.17, 2.96]}, "own_bonds_Å": {"Rh1–C2": 2.32, "Rh1–H3": 1.87, "C2–H3": 1.17, "F6–P7": 1.59, "P7–F8": 1.58, "P7–F9": 1.6, "Rh1–P11": 2.16, "F10–P11": 1.58, "P11–F12": 1.58, "P11–F13": 1.58}, "bader_charge_e": -0.17, "bader_charges_e": {"Rh1": 0.03, "C2": -0.23, "F6": -0.8, "P7": 2.35, "F8": -0.8, "F9": -0.81, "F10": -0.8, "P11": 2.41, "F12": -0.81, "F13": -0.79}, "work_function_eV": {"clean": 5.37, "with_it": 5.42}, "d_band_centre_of_the_bonded_atoms_when_clean_eV": -1.69, "largest_move_of_a_slab_atom_Å": 0.23, "wavenumbers_cm-1": "23 33 34 48 54 67 96 111 119 133 154 168 187 200 202 213 232 272 326 339 342 349 446 485 492 629 745 770 772 786 800 810 819 1219 1274 1437 2307 2896 2995", "poses_and_their_eV_above_it_on_the_structures_mesh": [["Rh to 4 Rh; C to 1 Rh; P to 2 Rh", 0.0], ["Rh to 4 Rh; C to 1 Rh; P to 1 Rh", 0.18], ["Rh to 4 Rh; P to 1 Rh", 0.25], ["Rh to 4 Rh; C to 1 Rh; P to 1 Rh", 0.31]], "structure_Å": "Rh1 0.00 0.00 1.83; C2 -1.65 -1.58 2.19; H3 -1.20 -0.85 2.98; H4 -2.73 -1.40 2.33; H5 -1.38 -2.58 2.56; F6 1.20 -2.52 3.26; P7 2.29 -2.08 2.18; F8 3.00 -0.98 3.07; F9 3.30 -3.27 2.54; F10 2.31 1.93 3.21; P11 0.79 1.53 3.14; F12 0.18 2.99 3.10; F13 0.59 1.27 4.69; Rh(s) -1.28 -1.55 0.12; Rh(s) -1.27 1.24 0.01; Rh(s) 1.53 -1.57 0.21; Rh(s) 1.47 1.21 0.05; Rh(s) 4.19 -1.51 -0.01"}, "notes_on_the_results": {"doubts": ["It is 0.18 eV higher in rev-vdW-DF2 in the lowest pose found with no bond past the usual limit."]}, "run_times": ["a search for a fragment's poses with the learned potential PET-MAD (138 atoms): 1,337 s on 16 vCPUs (Intel Xeon).", "relaxations with a learned potential, and not DFT (138 atoms): 34 s on one shared H100.", "rev-vdW-DF2 relaxation of a slab, 6 runs (125 to 138 atoms): 209 to 1,608 s each on 16 vCPUs (AMD EPYC, Intel Xeon).", "a run of the DFT code that needed more memory, 2 runs (125 to 138 atoms): 477 to 912 s each on 16 vCPUs (Intel Xeon).", "rev-vdW-DF2 single point on a slab, with a search for lower electronic states, 2 runs (125 to 138 atoms): 1,073 to 1,355 s each on 32 vCPUs (Intel Xeon).", "r²SCAN+rVV10 single point on a slab, with a search for lower electronic states, 2 runs (125 to 138 atoms): 561 to 2,396 s each on 16 vCPUs (Intel Xeon).", "optB88-vdW single point on a slab, with a search for lower electronic states, 2 runs (125 to 138 atoms): 151 to 367 s each on 16 vCPUs (AMD EPYC, Intel Xeon).", "RPBE single point on a slab, with a search for lower electronic states, 2 runs (125 to 138 atoms): 219 to 285 s each on 16 vCPUs (Intel Xeon).", "rev-vdW-DF2 single point on a slab, with a search for lower electronic states (125 atoms): 210 s on 16 vCPUs (Intel Xeon).", "rev-vdW-DF2 force constants of an adsorbate by finite differences in the DFT code, 3 runs (138 atoms): 1,160 to 3,266 s each on 16 vCPUs (AMD EPYC, Intel Xeon)."]}